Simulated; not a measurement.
{"formula": "SnP", "space_group": "Fm-3m", "property": "surface energy and work function", "of": {"face": "(1 1 1)", "terminations": ["P, with Sn at 1.60 Å beneath it as cut", "Sn, with P at 1.60 Å beneath it as cut"]}, "method": {"name": "r²SCAN on a slab", "program": "dft", "known_error": "In our r²SCAN tests, work functions were 0.2 eV too low on average and up to 0.7 (37 faces of 16 crystals), and five elements' mean surface energies within 21% of measurement; compounds' are untested."}, "notes": ["The surface stress is rough: in our test on one face of a metal, it went from 0.8 to 1.9 N/m with the mesh and the thickness.", "The cut breaks 22.5 Sn–P (2.78 Å) bonds per nm², for the two new faces together.", "The slab's two sides differ, so its energy and stress are their means, and any pair of numbers is in the order of the terminations.", "The slab is bare and stoichiometric. A learned potential (PET-OMat) chose its cut and starting positions, from which r²SCAN relaxed it, with its middle held. A reconstruction may have been missed, and no other thickness was tried.", "The values leave out spin–orbit coupling.", "The remaining notes are on the crystal's structure and ground state.", "A real form can lie above another if it is made at high pressure or temperature. DFT can also misrank two forms, as r²SCAN puts rutile above anatase, and hcp Co above bcc."], "caution": "Some of these results are doubtful; see the notes after them.", "structure": {"cell": {"a": 5.552}, "sites": [["Sn", "4a", 0, 0, 0], ["P", "4b", 0.5, 0.5, 0.5]], "relaxed_in": "r²SCAN", "starting_structure": "a calculated one from the Materials Project", "slab": {"atoms": 10, "thickness_A": 16.0, "surface_cell": {"a": 3.93, "b": 3.93, "gamma": 120.0}}}, "values": {"mean_surface_energy_J_per_m2": 0.29, "work_function_eV": [4.94, 4.52], "mean_tensile_surface_stress_averaged_over_directions_N_per_m": -0.1, "outer_atoms_move_out_from_slab_middle_A": [{"P": 0.18}, {"Sn": 0.05}]}, "ground_state": {"method": "r²SCAN", "program": "dft", "energy_above_hull_meV_per_atom": 56, "magnetic_order": "none"}, "notes_on_the_results": {"notes": ["Relaxing moves Sn atoms by up to 2.4 Å, so the values are of a face that has rearranged, and may no longer end as it was cut.", "The atoms of so soft a crystal can stay where the learned potential left them, with forces under the limit, so the outer atoms' moves are unsure.", "The remaining notes are on the crystal's structure and ground state.", "The crystal lies 56 meV per atom above another structure of this formula, one from our own calculations in space group P-3."]}, "run_times": {"this_property": ["The learned potential PET-OMat, first guess at the structure, which DFT may not use (2 atoms): 10 s on 4 vCPUs (Intel Xeon).", "The learned potential PET-OMat, screening and relaxations of candidate slabs, 3 runs (at most 112 atoms): from 13 s (1 face) to 61 s (7 faces) on 16 vCPUs (AMD EPYC), summing to 93 s.", "r²SCAN relaxation in a fixed cell, 4 runs (cell with vacuum): from 11 s (10 atoms, 100 k-points, 6 steps) to 20 s (32 atoms, 35 k-points, 5 steps) on 16 vCPUs, summing to 59 s.", "r²SCAN single point, 6 runs: from 26 s (10 atoms, 196 k-points, cell with vacuum) to 69 s (2 atoms, 4,760 k-points) on 4 vCPUs (Intel Xeon), summing to 4.3 min.", "r²SCAN single point, 2 runs (cell with vacuum): 20 s (16 atoms, 140 k-points) and 80 s (32 atoms, 70 k-points) on 16 vCPUs (Intel Xeon).", "Together these used 85 vCPU-minutes.", "These runs were for 4 cuts of its faces together."]}}